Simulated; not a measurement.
{"formula": "V4Mo3Pt", "space_group": "P4/mmm", "property": "optical response and colour of a metal", "method": {"name": "r²SCAN", "program": "dft", "known_error": "In our tests on 21 metals, its reflectance near 633 nm missed the measured one by 4 percentage points in the median, but by 19 to 28 in copper, TiN and AuAl₂, and in an earlier test by 38 in VN."}, "notes": ["The spectrum is that of independent particles, without local fields or spin–orbit coupling. The free electrons' damping isn't calculated, but taken as 0.1 eV. The transitions between bands are smeared by 0.1 eV, and their lifetimes, which would smooth peaks and dips, are left out.", "A reflectance is a flat surface's at normal incidence, and the colour is that of its mirror reflection in daylight. They and ε are means over polarisations. The film is free-standing and has that mean ε, and the sunlight is AM1.5G. The sphere is far smaller than the wavelength, and a value for a range is a mean over photon energy. The dip is the lowest clear local minimum from 390 to 750 nm, and its place is only rough.", "The lowest plasmon is taken as the first energy at which ε₁ rises through zero with an ε₂ under 2, or under 5 if that zero is sharp. The strongest peak of energy loss can lie far higher. Over 8 eV ε₁ often grazes zero, so the plasmon can be many eV wide, and another zero could have counted. Its energy hasn't been tested against measurement."], "structure": {"cell": {"a": 4.315, "c": 6.112}, "sites": [["V", "4i", 0, 0.5, 0.2423], ["Mo", "1a", 0, 0, 0], ["Mo", "1b", 0, 0, 0.5], ["Mo", "1c", 0.5, 0.5, 0], ["Pt", "1d", 0.5, 0.5, 0.5]], "relaxed_in": "r²SCAN", "starting_structure": "a calculated one from the Alexandria database"}, "values": {"unscreened_plasma_energy_of_free_electrons_eV": 3.64, "least_unscreened_plasma_energy_over_polarisations_eV": 3.55, "polarisation_of_plasmon_and_onset": "none, as they are those of the mean ε", "lowest_plasmon_eV": 11.33, "interband_onset_eV": null, "reflectance_percent": {"450 nm": 61, "550 nm": 60, "633 nm": 64, "650 nm": 66}, "permittivity_at_633_nm": {"ε1": -7.1, "ε2": 31}, "dip_in_reflectance": {"wavelength_nm": 400, "reflectance_percent": 58}, "interband_ε2": {"0.5 eV": 104, "0.75 eV": 128, "1 eV": 80, "1.25 eV": 50, "1.5 eV": 43, "2 eV": 29, "3 eV": 23, "5 eV": 11}, "plasmonic_quality_−ε1/ε2_at_633_nm": 0.23, "colour_CIELAB": {"L*": 82, "a*": 1, "b*": 0, "C*": 1}, "sunlight_absorbed_by_an_opaque_piece_percent": 33, "daylight_through_a_10_nm_film_percent": 14, "width_of_hyperbolic_range_eV": 0.0, "absorption_of_a_small_sphere_in_water_um2_per_um3": {"400 to 700 nm": 9.3, "700 to 1350 nm": 2.9}, "mean_interband_ε2_from_800_to_2500_nm": 80}, "ground_state": {"method": "r²SCAN", "program": "dft", "energy_above_hull_meV_per_atom": 33, "magnetic_order": "none"}, "notes_on_the_results": {"notes": ["The free electrons' plasma energy is 3.64 eV (3.5 across c and 3.8 along c). The mean ε₁ first rises through zero at 0.49 eV, but with an ε₂ of 116 that is too damped to count as a plasmon. The lowest zero that is sharp, or has little loss, is the plasmon at 11.33 eV.", "The mean ε₂ of the transitions between bands is already over 1 at 0.3 eV, the lowest energy that is looked at, so no onset is given. A clear window, in which it stays under 1 just above the plasmon, is looked for only where the plasmon lies under 5 eV.", "At 633 nm, depending on the polarisation, it reflects 62% across c and 69% along c, a contrast of 7 points.", "The absorption of a small sphere of it in water has no strong, clear peak between 0.5 and 5 eV, but rises to 36 μm² per μm³ by 5 eV. The sphere's plasmon needs ε₁ near −3.5 and a small ε₂.", "From 2.08 eV to 2.40 eV, ε₁ is negative for one polarisation and positive for another, and that is the widest of several such stretches. But to count as hyperbolic it has to be larger in size than ε₂ in both, and no such range is 0.05 eV wide. Within that stretch it comes nearest at 2.24 eV, where ε is 3.3 + 31i across c and −3.8 + 29i along c."]}, "run_times": {"this_property": ["r²SCAN single point with independent-particle optics (8 atoms, 490 k-points, 245-point k-mesh for the optics, 133 bands, k·p interpolation between the k-points): 68 s on 4 vCPUs (AMD EPYC)."]}}